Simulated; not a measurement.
{"formula": "ZrTiGe2Sb2", "space_group": "P4mm", "property": "relaxed structure and formation energy", "method": {"name": "r²SCAN", "program": "dft", "known_error": "On compounds other than oxides and halides in our tests, it missed measured formation enthalpies by 0.06 eV per atom and volumes by 1.6% on average. Its competing phases and elements may have used any of our builds. Put on one zero, their energies agreed within 0.13 meV per atom in nine of ten, but about one magnetic run in fifty ended in another state."}, "notes": ["A learned potential took the relaxation's first steps, and DFT finished it. No distortion of lower symmetry was looked for, except any that an order of spins or orbitals brings, so the crystal may be unstable against one.", "The values with spin–orbit coupling rest on a further run, with no atom moved. All the others leave it out.", "The hull is built from a list of measured and predicted phases of these elements, in the same method. Most of those were relaxed by a learned potential and then loosely by DFT, which in a few left the potential's cell as it was.", "In our tests the cohesive energies of 22 transition metals missed by 0.4 eV per atom on average, and a compound carries its elements' errors in proportion.", "The states at the Fermi level are averaged over about 0.1 eV.", "A label such as Sb1 counts that element's sites, in the structure's order.", "Our list of phases has no other structure of this formula, so none was compared."], "values": {"formation_energy_eV_per_atom": -0.539, "energy_above_hull_meV_per_atom": 16, "cohesive_energy_eV_per_atom": 4.41, "band_gap_eV": 0.0, "states_at_fermi_level_per_eV_per_atom": 0.37, "unenhanced_sommerfeld_coefficient_mJ_per_K2_per_mol_of_atoms": 0.86, "density_g_per_cm3": 7.3, "volume_Å3_per_atom": 20.0, "magnetic_order": "none", "formation_energy_with_spin_orbit_eV_per_atom": -0.539, "band_gap_with_spin_orbit_eV": 0.0, "states_at_fermi_level_with_spin_orbit_per_eV_per_atom": 0.37, "dimensions_of_bonding": 3, "is_polar": true, "nearest_neighbours_Å": {"Ge–Ge": 2.66, "Ti–Ge": 2.76, "Ti–Sb": 2.88, "Zr–Ge": 2.88, "Zr–Sb": 2.95}, "neighbours": {"Zr": "4 Ge at 2.88 Å and 5 Sb (4 at 2.95 and 1 at 3.18 Å)", "Ti": "4 Ge at 2.76 Å and 5 Sb (4 at 2.88 and 1 at 3.01 Å)", "Ge": "4 Ge at 2.66 Å, 2 Ti at 2.76 Å and 2 Zr at 2.88 Å", "Sb1": "4 Ti at 2.88 Å, 1 Zr at 3.18 Å and 4 Sb at 3.28 Å", "Sb2": "4 Zr at 2.95 Å, 1 Ti at 3.01 Å and 4 Sb at 3.28 Å"}, "shortest_distances_of_other_pairs_Å": {"Ge–Sb": 3.64, "Zr–Zr": 3.76, "Ti–Ti": 3.76}, "lowest_mixture_of_other_formulas": [{"formula": "Zr2Ti3Ge4", "space_group": "P2_1/c", "share_of_atoms": 0.5, "formation_energy_eV_per_atom": -0.891, "structure_is_from": "Alexandria"}, {"formula": "Sb", "share_of_atoms": 0.264}, {"formula": "Zr4Ge3Sb5", "space_group": "Pmm2", "share_of_atoms": 0.167, "formation_energy_eV_per_atom": -0.658, "structure_is_from": "our own calculations"}, {"formula": "Ge", "share_of_atoms": 0.069}], "energy_above_that_mixture_meV_per_atom": 16}, "structure": {"cell": {"a": 3.762, "c": 8.482}, "sites": [["Zr", "1a", 0, 0, 0], ["Ti", "1b", 0.5, 0.5, 0.496], ["Ge", "2c", 0.5, 0, 0.2573], ["Sb", "1a", 0, 0, 0.625], ["Sb", "1b", 0.5, 0.5, 0.8505]], "relaxed_in": "r²SCAN", "before_relaxation": {"source": "a calculated one from the Open Quantum Materials Database", "space_group": "P4mm", "cell": {"a": 3.783, "c": 8.494}, "sites": [["Zr", "1a", 0, 0, 0], ["Ti", "1b", 0.5, 0.5, 0.4966], ["Ge", "2c", 0.5, 0, 0.2578], ["Sb", "1a", 0, 0, 0.6244], ["Sb", "1b", 0.5, 0.5, 0.8505]]}}, "notes_on_the_results": {"notes": ["The formation energy is relative to ω-Zr (lower in r²SCAN than its usual form), ω-Ti (lower in r²SCAN than its usual form), diamond Ge and rhombohedral Sb.", "No lower state came from starting with parallel or opposed spins."]}, "run_times": {"relaxation_and_ground_state": ["The learned potential PET-MAD, first guess at the structure, which DFT may not use (6 atoms): 11 s on 4 vCPUs (AMD EPYC).", "r²SCAN single point, 12 runs: from 8 s (6 atoms, 294 k-points, light settings) to 36 s (12 atoms, 150 k-points, spin-polarised, light settings) on 4 vCPUs (AMD EPYC), summing to 3.6 min.", "r²SCAN relaxation (6 atoms, 294 k-points, 6 steps): 19 s on 4 vCPUs (AMD EPYC).", "r²SCAN relaxation (6 atoms, 726 k-points, 4 steps): 9 s on 16 vCPUs (AMD EPYC).", "r²SCAN single point with band energies (6 atoms, 384 k-points, bands at 186 k-points): 18 s on 4 vCPUs (AMD EPYC).", "r²SCAN single point with density of states (6 atoms, 144 k-points, 1,152-point k-mesh for the density of states): 17 s on 4 vCPUs (AMD EPYC).", "r²SCAN+SOC single point with density of states (6 atoms, 144 k-points, 1,152-point k-mesh for the density of states): 15 s on 16 vCPUs (AMD EPYC).", "Together these used 25 vCPU-minutes."]}}